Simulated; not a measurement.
{"formula": "La2Au5Zn5", "space_group": "Pmmm", "property": "plasma frequency and Fermi velocity", "method": {"name": "r²SCAN", "program": "The DFT code and BoltzTraP2 26.3.1", "known_error": "In our tests on 28 metals, its plasma frequencies missed the measured ones by 13% in the median and were mostly too high, most of all in the magnets Fe and FeSn, at 1.7 and 2.6 times the measured."}, "notes": ["BoltzTraP2 interpolated the bands from 1044 irreducible k-points. The sums over the Fermi surface are at 300 K, without spin–orbit coupling. The plasma frequency is Drude's, unscreened. All electrons are taken to have one mean free path λ, which isn't calculated. Correlations that make electrons heavier are left out."], "values": {"plasma_frequency_eV": 4.64, "rms_fermi_velocity_1e5_m_per_s": 5.43, "resistivity_times_mean_free_path_1e-16_ohm_m2": 13.9, "lowest_plasma_frequency_eV": 4.13, "highest_plasma_frequency_eV": 5.49, "resistivity_times_mean_free_path_along_best_axis_1e-16_ohm_m2": 10.7, "resistivity_times_mean_free_path_along_worst_axis_1e-16_ohm_m2": 16.5}, "structure": {"cell": {"a": 4.459, "b": 5.412, "c": 9.679}, "sites": [["La", "1a", 0, 0, 0], ["La", "1g", 0, 0.5, 0.5], ["Au", "1d", 0.5, 0, 0.5], ["Au", "2q", 0, 0, 0.3186], ["Au", "2r", 0, 0.5, 0.1666], ["Zn", "1f", 0.5, 0.5, 0], ["Zn", "4v", 0.5, 0.2517, 0.2493]], "relaxed_in": "r²SCAN", "starting_structure": "a calculated one from the Alexandria database"}, "ground_state": {"method": "r²SCAN", "program": "dft", "energy_above_hull_meV_per_atom": 30, "magnetic_order": "none"}, "notes_on_the_results": {"notes": ["The plasma frequency is 5.49 eV along a, 4.17 along c and 4.13 along b, with a root mean square of 4.64. On their own k-mesh, these sums have 0.54 states per eV and atom at the Fermi level.", "The resistivity times λ is 10.7 × 10⁻¹⁶ Ω m² along a, 16.4 along b and 16.5 along c, with a harmonic mean of 13.9."]}, "run_times": {"this_property": ["r²SCAN single point with band energies, 8 runs (12 atoms, 180 k-points): from 11 s (bands at 72 k-points) to 30 s (bands at 320 k-points) on 16 vCPUs (AMD EPYC), summing to 3.0 min.", "BoltzTraP2, band interpolation and Boltzmann transport, 4 runs (12 atoms): from 6 s (7 bands, 72 irreducible k-points) to 15 s (8 bands, 1,044 irreducible k-points) on 4 vCPUs, summing to 37 s.", "Together these used 50 vCPU-minutes."]}}